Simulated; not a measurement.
{"formula": "Rb3K(O2)3", "space_group": "C2/c", "property": "band gap", "method": {"name": "HSE06, without phonons or spin–orbit coupling", "program": "dft", "known_error": "In our tests HSE06 and r²SCAN disagreed on which magnets are half-metals, as on Co₂MnSi and Co₂FeSi, and we have no test of one spin's gap against measurement."}, "notes": ["HSE06 exaggerates a metal's splitting of the spins, and can make a half-metal of one that really has no such gap, or no moments.", "The calculation keeps the crystal's symmetry, so it could miss a gap that needs orbitals or charges to order, or atoms to pair.", "The remaining notes are on the crystal's structure and ground state.", "r²SCAN can give a metal moments that are too large, or that the real one lacks, and can choose the wrong order."], "caution": "The crystal's structure or ground state is in some doubt; see the notes after the results.", "values": {"band_gap_eV": 0.0, "gap_of_one_spin_eV": 4.81, "sizes_of_the_largest_moments_within_atomic_spheres_μB": {"O": 0.29}}, "structure": {"cell": {"a": 8.895, "b": 13.592, "c": 7.2, "beta": 116.98}, "sites": [["Rb", "4e", 0, 0.211, 0.25], ["Rb", "8f", 0.2217, 0.4758, 0.319], ["K", "4c", 0.25, 0.25, 0], ["O", "8f", 0.0159, 0.3735, 0.5027], ["O", "8f", 0.0497, 0.0893, 0.8551], ["O", "8f", 0.1746, 0.333, 0.6185]], "relaxed_in": "r²SCAN", "starting_structure": "a calculated one from the Alexandria database"}, "ground_state": {"method": "r²SCAN", "program": "dft", "energy_above_hull_meV_per_atom": 33, "band_gap_eV": 0.0, "magnetic_order": "ferromagnetic", "kind_of_order_is_decided_in_this_method": false}, "notes_on_the_results": {"notes": ["The bands touch, cross or nearly do, so any gap is under 0.05 eV.", "The band edges aren't followed once the gap has closed, so how far the bands overlap or have crossed is unknown.", "It is a half-metal in HSE06: the majority spin has a gap of 4.81 eV, with the Fermi level about 1.5 eV above the gap's lower edge.", "In r²SCAN it is a half-metal too.", "The remaining notes are on the crystal's structure and ground state.", "The crystal's relaxation began in space group R-3c with 20 atoms in the primitive cell, and didn't keep that symmetry.", "Started from a learned potential's guess instead, DFT relaxes the crystal into another form, with space group Cc and 18.83 Å³ per atom, which is 29 meV per atom lower, and which the energy above the hull doesn't count.", "The magnetic order is undecided, since the lowest states are too close to rank with confidence.", "The crystal's O₂ or O₃ groups have unpaired electrons, which r²SCAN spreads into a band. The superoxides of K, Rb and Cs are really insulators (Kováčik et al., 2012, arXiv:1206.1423), and this crystal may well be one too."]}, "run_times": {"this_property": ["HSE06 single point with band energies, 2 runs (20 atoms, 36 k-points, spin-polarised): 91 s (bands at 7 k-points) and 99 s (bands at 9 k-points) on 16 vCPUs (AMD EPYC)."]}}